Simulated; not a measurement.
{"formula": "La4CoZn", "space_group": "P-1", "property": "relaxed structure and formation energy", "method": {"name": "r²SCAN", "program": "dft", "known_error": "On magnetic metals in our tests, it missed measured formation enthalpies by 0.08 eV per atom and volumes by 2% on average. Its competing phases and elements may have used any of our builds. Put on one zero, their energies agreed within 0.13 meV per atom in nine of ten, but about one magnetic run in fifty ended in another state."}, "notes": ["The hull is built from a list of measured and predicted phases of these elements, in the same method. Most of those were relaxed by a learned potential and then loosely by DFT, which in a few left the potential's cell as it was.", "In our tests the cohesive energies of 22 transition metals missed by 0.4 eV per atom on average, and a compound carries its elements' errors in proportion.", "The states at the Fermi level are averaged over about 0.1 eV.", "A label such as La1 counts that element's sites, in the structure's order.", "The formation energy is relative to double hcp La, ferromagnetic fcc Co (lower in r²SCAN than its usual form) and hcp Zn.", "r²SCAN puts the magnetic metals Cr, Fe and Co too low in energy beside many of their compounds, so one that has been made can seem unstable, most of all where that element is among its competing phases. In our tests, the formation energies of CoSb, Co₂P, Zr₂Co, HfCo₂, FeGe, FeSi and Cr₃Si lay about 0.1 to 0.2 eV per atom above measured ones, but those of Pt's alloys with Cr or Fe (CrPt₃, FePt, FePt₃ and Fe₃Pt) lay about as far below.", "r²SCAN can give a metal moments that are too large, or that the real one lacks, and can choose the wrong order."], "caution": "Some of these results are doubtful; see the notes after them.", "structure": {"cell": {"a": 6.437, "b": 7.663, "c": 14.688, "alpha": 95.66, "beta": 101.42, "gamma": 97.1}, "sites": [["La", "2i", 0.1453, 0.2733, 0.0665], ["La", "2i", 0.1641, 0.5646, 0.6184], ["La", "2i", 0.2103, 0.9724, 0.2452], ["La", "2i", 0.2294, 0.0226, 0.6585], ["La", "2i", 0.2757, 0.4657, 0.8617], ["La", "2i", 0.304, 0.5525, 0.2924], ["La", "2i", 0.354, 0.9354, 0.8915], ["La", "2i", 0.3546, 0.2172, 0.4623], ["Co", "2i", 0.0189, 0.7295, 0.7657], ["Co", "2i", 0.498, 0.2722, 0.2345], ["Zn", "2i", 0.1464, 0.8166, 0.4506], ["Zn", "2i", 0.2938, 0.7082, 0.0755]], "relaxed_in": "r²SCAN", "before_relaxation": {"source": "a guess, made by putting other elements into a known structure and scaling its cell", "space_group": "C2/c", "cell": {"a": 9.011, "b": 12.913, "c": 6.151, "beta": 106.98}, "sites": [["La", "8f", 0.1048, 0.1644, 0.0488], ["La", "8f", 0.2256, 0.4188, 0.3846], ["Co", "4e", 0, 0.0014, 0.25], ["Zn", "4e", 0, 0.6262, 0.25]]}}, "values": {"formation_energy_eV_per_atom": -0.1, "energy_above_hull_meV_per_atom": 50, "cohesive_energy_eV_per_atom": 3.75, "band_gap_eV": 0.0, "states_at_fermi_level_per_eV_per_atom": 0.9, "unenhanced_sommerfeld_coefficient_mJ_per_K2_per_mol_of_atoms": 2.12, "density_g_per_cm3": 6.46, "volume_Å3_per_atom": 29.13, "magnetic_order": "ferromagnetic", "kind_of_order_is_decided_in_this_method": false, "net_moment_μB_per_formula_unit": 0.48, "dimensions_of_bonding": 3, "is_polar": false, "nearest_neighbours_Å": {"La–Co": 2.71, "La–Zn": 3.09}, "neighbours": {"La1, La2 and La7": "2 Co at 2.71 to 3.00 Å, 2 Zn at 3.19 to 3.42 Å and 8 La at 3.35 to 4.00 Å", "La3": "2 Co at 2.81 and 2.87 Å (72° apart), 2 Zn at 3.22 and 3.43 Å and 7 La at 3.41 to 3.97 Å", "La4": "2 Zn at 3.09 and 3.21 Å, 2 Co at 3.19 and 3.35 Å and 8 La at 3.41 to 4.05 Å", "La5": "2 Co at 2.97 and 3.04 Å, 3 Zn (1 at 3.23, 1 at 3.46 and 1 at 4.05 Å) and 7 La at 3.54 to 3.94 Å", "La6": "2 Co at 2.75 and 2.76 Å (74° apart), 2 Zn at 3.32 and 3.50 Å and 9 La at 3.46 to 4.05 Å", "La8": "3 Zn (1 at 3.17, 1 at 3.27 and 1 at 3.69 Å), 9 La at 3.43 to 4.02 Å and 2 Co at 3.69 and 3.81 Å", "Co1": "8 La (7 at 2.75 to 3.19 and 1 at 3.81 Å) and 2 Co at 3.11 and 3.33 Å", "Co2": "8 La at 2.71 to 3.69 Å and 2 Co at 3.11 and 3.33 Å", "Zn1": "9 La at 3.09 to 3.69 Å", "Zn2": "9 La (8 at 3.19 to 3.50 and 1 at 4.05 Å)"}, "shortest_distances_of_other_pairs_Å": {"Zn–Zn": 3.89}, "lowest_mixture_of_other_formulas": [{"formula": "La2Zn", "space_group": "I4/mmm", "share_of_atoms": 0.5, "formation_energy_eV_per_atom": -0.242, "structure_is_by_analogy": true}, {"formula": "La4Co", "space_group": "I4_1/amd", "share_of_atoms": 0.278, "formation_energy_eV_per_atom": -0.05, "structure_is_from": "Alexandria"}, {"formula": "LaCo", "space_group": "P6_3/mmc", "share_of_atoms": 0.222, "formation_energy_eV_per_atom": -0.07, "structure_is_from": "our own calculations"}], "energy_above_that_mixture_meV_per_atom": 50}, "notes_on_the_results": {"notes": ["DFT reaches this structure both by itself and after a learned potential has taken the relaxation's first steps. No distortion of lower symmetry was looked for, except any that an order of spins or orbitals brings, so the crystal may be unstable against one.", "The crystal's relaxation began in space group C2/c with 12 atoms in the primitive cell, and didn't keep that symmetry.", "Another structure of this formula, one built by analogy with a form of La₄MgCo, in space group F-43m, lies 9 meV per atom below the crystal. That structure has a formation energy of −0.109 eV per atom and 27.6 Å³ per atom, and is listed with 24 atoms in its primitive cell. On its own mesh of k-points, that structure's gap is zero in r²SCAN.", "The magnetic order is undecided, since the lowest states are too close to rank with confidence."]}, "run_times": {"relaxation_and_ground_state": ["The learned potential PET-OMat, first guess at the structure, which DFT may not use (12 atoms): 13 s on 4 vCPUs (AMD EPYC).", "r²SCAN single point, 2 runs (12 atoms, 30 k-points, spin-polarised): 78 to 87 s each on 4 vCPUs (Intel Xeon).", "r²SCAN single point, 24 runs: from 13 s (12 atoms, 150 k-points, light settings) to 16 min (48 atoms, 80 k-points, spin-polarised, light settings) on 16 vCPUs, summing to 1.7 h.", "r²SCAN relaxation, 4 runs (spin-polarised): from 46 s (12 atoms, 54 k-points, 5 steps) to 49 min (48 atoms, 80 k-points, 14 steps) on 16 vCPUs (Intel Xeon), summing to 54 min.", "r²SCAN single point (12 atoms, 150 k-points, spin-polarised, light settings): 2.0 min on 16 vCPUs (Intel Xeon).", "r²SCAN single point with band energies (24 atoms, 144 k-points, bands at 192 k-points, spin-polarised): 9.2 min on 16 vCPUs (Intel Xeon).", "Together these used 44 vCPU-hours."]}}